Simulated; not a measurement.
{"film": "organosilicate glass (SiCOH) with one methyl group to each Si", "gas": "CO₂", "method": "Plane-wave PAW DFT in VASP 6.6.1, at Γ, in fixed periodic cells with one neutral molecule or atom of the gas. The learned potential PET-MAD-S 1.6, with D3, proposed the sites and paths, and chose the optimiser's steps. Any structure here was then relaxed on r²SCAN+rVV10's own forces, with a cutoff of 400 eV and VASP's standard PAW datasets for most non-metals. Those settings also gave the vibrations, and leave multiple bonds such as N₂'s about 1% too long. Energies are single points at those structures, with more accurate datasets and a cutoff of 600 eV, in r²SCAN+rVV10, rev-vdW-DF2, PBE0-D3(BJ) and r²SCAN. The last lacks long-range dispersion, and any of them may prefer another site or path than the first's. Spin is assumed to be absent. Energies have no zero-point or thermal term, unless they say so.", "cells": "The film is modelled by 5 periodic cells, with no surface, which were chosen from 12 for a low energy and a wide gap. Each was built from chosen groups, with no dangling bond, by Wooten, Winer and Weaire's bond switching on our own rough springs, at a chosen 1.3 g/cm³, so its chemistry is assumed, and a deposited film has more defects. The learned potential PET-MAD-S 1.6 then relaxed each, with or without a brief anneal, and kept whichever of 70 or more local disturbances lowered it, and r²SCAN+rVV10 relaxed it to zero stress. This case tried 5 of them, with their atoms relaxed again in VASP.", "check_against_measurements": "This case has no verdict of its own. r²SCAN+rVV10's medians, with zero-point energy, were compared with measurements by marks that were set beforehand. For He, Ne, H₂, O₂, Ar and N₂ in plain, melt-quenched amorphous SiO₂ they're 0.07 eV from silica glass's heats of solution on average, and five bind too strongly. That passes the mark of 0.1 eV, but is 64% of their mean size, so it shows little more than that they're small. SiO₂ of ordinary density that was built by bond switching does the same.", "known_errors": "These are in r²SCAN+rVV10, with percentages of the values' mean size. A case's cells scatter by 0.12 eV (33%) on average, as a standard deviation, so a median of five is itself rough. In cells of 22 films, nearly all of light elements, eight k-points, relaxing at the final settings, or single points in a second code (our DFT code) each moved the value by at most 0.006 eV (under 2%) on average, as did eight copies of the cell with one molecule, in the learned potential. A harder search from another seed found a site more than 0.05 eV lower in 1 of 30 cells, by 0.38 eV (57% of that one).", "film_alone": {"atoms_in_a_cell": {"Si": 22, "C": 22, "O": 33, "H": 66}, "density_g_per_cm3": 1.49, "median_gap_at_Γ_eV": {"r²SCAN+rVV10": 5.89, "rev-vdW-DF2": 5.12, "PBE0-D3(BJ)": 7.6, "r²SCAN": 6.04}}, "definitions": "A cell's energy of solution is that of moving one molecule or atom from the vacuum to the lowest site found in that cell, and is negative where it binds. The gas has to stay whole, with no new covalent bond, though it may bind to a metal's ion, and H₂O, NH₃, HF and H₂ to any cation. The potential relaxed it from dozens of starts in each cell, and r²SCAN+rVV10 from the lowest few of those. A real film also has rare sites that cells so small lack, which could hold the first of a gas more tightly. The gas's vibrations are harmonic, with the film held. One whose force constant is negative or under 0.05 eV/Å² is listed as soft, and is raised to that wherever it's used. The film's strain energy is that of its atoms as they stand, with the gas taken away, minus the relaxed film's. Two of the film's atoms count as bonded up to 0.33 Å beyond their covalent radii's sum, but not a metal to a metal, Si or Ge, nor two cations that only share an edge. A bond is listed as broken or made only if their distance also changes by more than 0.5 Å.", "cells_with_a_value": 5, "free_gas_in_r²SCAN+rVV10": {"bonds_Å": [1.168, 1.168], "wavenumbers_per_cm": [650, 650, 1350, 2420]}, "median_energy_of_solution_eV": {"r²SCAN+rVV10": -0.4, "rev-vdW-DF2": -0.3, "PBE0-D3(BJ)": -0.31, "r²SCAN": -0.12}, "methods_with_dispersion_agree": {"on_the_sign": true, "spread_eV": 0.1, "as_a_percent_of_r²SCAN+rVV10's": 25}, "r²SCAN+rVV10's_median_with_the_gas's_zero-point_energy_eV": -0.37, "by_cell": {"cell 1": {"energy_above_the_free_gas_eV": {"r²SCAN+rVV10": -0.39, "rev-vdW-DF2": -0.31, "PBE0-D3(BJ)": -0.31, "r²SCAN": -0.1}, "r²SCAN+rVV10": {"zero-point_energy_above_the_free_gas's_eV": 0.03, "gas's_wavenumbers_per_cm": [40, 70, 90, 120, 130, 630, 640, 1360, 2410], "gas's_bonds_Å": [1.168, 1.17], "nearest_contacts_Å": "O···H 2.45, O···H 2.53, O···H 2.55, O···H 2.61, O···H 2.65, C···H 2.76", "gas's_Bader_charge": -0.03, "from_its_centre_to_the_untouched_film's_nearest_atom_Å": 2.34, "film's_largest_move_Å": "H 0.53", "film's_strain_energy_eV": 0.05, "film's_bonds_changed": "none", "gas's_atoms_from_its_centre_Å": "C 0.01 0.00 0.00; O 0.16 0.20 1.14; O -0.17 -0.20 -1.14", "film's_atoms_within_4_Å_of_that_centre": "H -2.66 0.67 0.10; H -1.72 -2.07 -0.82; O 2.58 -1.18 -0.67; H -1.23 2.02 -1.81; O 2.64 1.41 -0.56; H 0.50 2.44 -1.84; H 0.09 -1.61 2.91; H -1.10 -3.12 0.48; H 0.27 -2.66 -2.02; H -1.15 1.89 2.63; C -1.98 -2.89 -0.14; Si 3.28 0.12 -1.33; C -0.50 2.77 -2.15; O 1.63 -3.12 0.78; Si 2.31 -2.78 -0.65; H 1.83 0.46 -3.28; Si 2.94 2.29 0.78; O 2.95 1.28 2.05; C -3.71 0.98 -0.01; O 1.70 3.34 0.92"}}, "cell 2": {"energy_above_the_free_gas_eV": {"r²SCAN+rVV10": -0.34, "rev-vdW-DF2": -0.28, "PBE0-D3(BJ)": -0.27, "r²SCAN": -0.06}, "r²SCAN+rVV10": {"zero-point_energy_above_the_free_gas's_eV": 0.02, "gas's_wavenumbers_per_cm": [50, 70, 80, 90, 110, 630, 640, 1360, 2410], "gas's_bonds_Å": [1.168, 1.169], "nearest_contacts_Å": "O···H 2.54, O···H 2.55, O···H 2.56, O···H 2.58, C···H 2.61, C···H 2.74", "gas's_Bader_charge": -0.04, "from_its_centre_to_the_untouched_film's_nearest_atom_Å": 2.37, "film's_largest_move_Å": "H 0.80", "film's_strain_energy_eV": 0.08, "film's_bonds_changed": "none", "gas's_atoms_from_its_centre_Å": "C 0.00 0.00 0.00; O 1.13 -0.13 -0.26; O -1.13 0.13 0.26", "film's_atoms_within_4_Å_of_that_centre": "H -0.30 -1.68 -1.96; H -0.72 2.49 -0.69; H 0.79 2.61 0.25; H 2.15 -1.61 1.53; C 0.18 3.10 -0.52; O 0.25 0.35 3.24; H -3.11 -1.47 0.00; C -1.06 -1.89 -2.72; H 0.76 3.12 -1.44; H 1.65 -2.95 -1.05; H -1.34 -0.94 -3.18; H 3.25 1.55 0.19; H 3.34 -1.29 -0.81; H -2.32 -0.90 2.79; C 2.41 -1.32 2.55; H -3.08 0.59 2.21; Si 0.92 -1.10 3.59; H 2.98 -0.39 2.49; O -0.21 -2.22 3.29; Si -1.16 1.09 3.64"}}, "cell 3": {"energy_above_the_free_gas_eV": {"r²SCAN+rVV10": -0.42, "rev-vdW-DF2": -0.32, "PBE0-D3(BJ)": -0.33, "r²SCAN": -0.13}, "r²SCAN+rVV10": {"zero-point_energy_above_the_free_gas's_eV": 0.02, "gas's_wavenumbers_per_cm": [60, 70, 80, 90, 120, 630, 640, 1360, 2410], "gas's_bonds_Å": [1.166, 1.171], "nearest_contacts_Å": "O···H 2.48, O···H 2.58, C···H 2.73, O···H 2.73, O···H 2.82, C···H 2.84", "gas's_Bader_charge": -0.03, "from_its_centre_to_the_untouched_film's_nearest_atom_Å": 2.42, "film's_largest_move_Å": "H 0.66", "film's_strain_energy_eV": 0.06, "film's_bonds_changed": "none", "gas's_atoms_from_its_centre_Å": "C -0.01 0.00 0.00; O -0.09 1.14 -0.23; O 0.10 -1.14 0.22", "film's_atoms_within_4_Å_of_that_centre": "H 0.44 0.24 2.68; H 1.26 -0.85 -2.38; O -2.58 0.51 1.34; O -2.84 -0.42 -1.12; H -0.70 1.02 -2.89; H 1.50 0.88 -2.70; H 2.06 -0.47 2.57; C 1.48 0.34 3.01; O 2.47 2.18 1.04; C 1.88 -0.12 -2.92; H 3.41 -0.58 0.50; H -0.04 -2.72 -2.25; Si -3.55 -0.34 0.34; H -0.30 3.24 -1.53; H -0.77 -3.31 1.33; H 1.93 -3.08 -0.69; C -1.73 1.29 -3.13; H -2.10 3.20 -0.20; H 2.90 -0.17 -2.52; O -1.37 2.31 2.78; Si -2.71 2.04 1.89; H -1.98 2.21 -2.59; Si 2.15 2.00 2.63; Si -2.92 -0.04 -2.71"}}, "cell 4": {"energy_above_the_free_gas_eV": {"r²SCAN+rVV10": -0.42, "rev-vdW-DF2": -0.3, "PBE0-D3(BJ)": -0.31, "r²SCAN": -0.13}, "r²SCAN+rVV10": {"zero-point_energy_above_the_free_gas's_eV": 0.03, "gas's_wavenumbers_per_cm": [80, 100, 100, 120, 140, 620, 630, 1350, 2410], "gas's_bonds_Å": [1.167, 1.17], "nearest_contacts_Å": "C···H 2.56, O···H 2.59, O···H 2.66, O···H 2.68, C···O 2.85, O···H 2.86", "gas's_Bader_charge": -0.04, "from_its_centre_to_the_untouched_film's_nearest_atom_Å": 2.13, "film's_largest_move_Å": "H 0.81", "film's_strain_energy_eV": 0.08, "film's_bonds_changed": "none", "gas's_atoms_from_its_centre_Å": "C -0.01 0.00 -0.01; O -0.05 0.98 0.63; O 0.06 -0.98 -0.63", "film's_atoms_within_4_Å_of_that_centre": "H 1.05 -1.14 2.02; O 0.85 1.35 -2.36; H 2.28 -1.52 0.79; H 2.77 0.65 0.08; O -2.42 -0.91 1.25; O -2.73 0.20 -1.10; C 2.07 -1.51 1.86; C 3.25 0.89 -0.88; H -0.81 3.40 -0.17; Si -3.53 -0.27 0.25; Si 2.23 2.05 -1.87; H -0.98 -3.40 0.51; O -1.31 0.22 -3.34; H -1.10 -2.51 -2.37; Si -2.53 -0.52 -2.57; H 2.77 -0.82 2.34; H 3.46 -0.04 -1.41; H 1.82 -1.58 -2.92; Si -0.33 1.50 -3.49; H -1.40 0.82 3.56; O -1.06 -2.21 3.06; Si -2.39 -1.30 2.84; H -2.52 3.00 -0.38; O 1.83 3.36 -1.01; C -2.18 -2.32 -2.39; H 1.64 3.12 1.88"}}, "cell 5": {"energy_above_the_free_gas_eV": {"r²SCAN+rVV10": -0.4, "rev-vdW-DF2": -0.27, "PBE0-D3(BJ)": -0.34, "r²SCAN": -0.12}, "r²SCAN+rVV10": {"zero-point_energy_above_the_free_gas's_eV": 0.02, "gas's_wavenumbers_per_cm": [50, 70, 90, 100, 130, 630, 630, 1360, 2410], "gas's_bonds_Å": [1.167, 1.169], "nearest_contacts_Å": "O···H 2.53, O···H 2.54, O···H 2.56, O···H 2.58, O···H 2.61, O···H 2.75", "gas's_Bader_charge": -0.03, "from_its_centre_to_the_untouched_film's_nearest_atom_Å": 1.25, "film's_largest_move_Å": "H 3.16", "film's_strain_energy_eV": 0.08, "film's_bonds_changed": "none", "gas's_atoms_from_its_centre_Å": "C -0.01 -0.01 0.00; O 0.92 -0.61 -0.38; O -0.92 0.61 0.38", "film's_atoms_within_4_Å_of_that_centre": "H 2.30 1.52 -0.33; H 0.91 2.49 -0.88; O -0.77 0.35 -2.91; O -1.13 -2.91 0.01; H -2.54 -0.70 1.85; H 2.88 -0.81 1.24; C 2.00 2.41 -0.90; H -0.96 1.90 2.65; O -3.07 0.07 -1.65; H -0.98 3.36 0.18; H 2.10 -2.90 -0.39; O 0.85 -0.41 3.56; H 1.20 -2.90 -1.92; Si -2.31 0.86 -2.84; C -2.60 -1.75 2.15; H -1.72 -1.95 2.77; Si -2.64 -2.86 0.66; C 1.47 -3.51 -1.05; O 1.74 1.09 -3.37; Si 0.48 0.28 -3.94"}}}, "run_times": ["r²SCAN+rVV10 relaxation and vibrations of the free gas, in VASP (3 atoms): 608 s on 16 vCPUs (Intel Xeon).", "single points in r²SCAN+rVV10, then rev-vdW-DF2, then r²SCAN, then PBE0-D3(BJ), in VASP, 16 runs (3 to 146 atoms): 222 to 1,547 s each on 16 vCPUs (AMD EPYC, Intel Xeon).", "r²SCAN+rVV10 relaxation of the film alone, in VASP, 14 runs (143 atoms): 229 to 2,139 s each on 16 vCPUs (AMD EPYC, Intel Xeon).", "the search for sites and paths with the learned potential PET-MAD-S 1.6, 5 runs (146 atoms): 4,430 to 10,565 s each on 16 vCPUs (AMD EPYC, Intel Xeon).", "r²SCAN+rVV10 relaxation of the gas at a site, in VASP, 20 runs (146 atoms): 193 to 993 s each on 16 vCPUs (AMD EPYC, Intel Xeon).", "r²SCAN+rVV10 search for the saddle at a top, in VASP, 32 runs (146 atoms): 395 to 2,609 s each on 16 vCPUs (AMD EPYC, Intel Xeon).", "r²SCAN+rVV10 relaxations from both sides of the highest top, in VASP, 5 runs (146 atoms): 1,175 to 1,937 s each on 16 vCPUs (AMD EPYC, Intel Xeon).", "single points in r²SCAN+rVV10, in VASP, 10 runs (143 atoms): 228 to 439 s each on 16 vCPUs (AMD EPYC, Intel Xeon).", "r²SCAN+rVV10 vibrations of the gas in the held film, in VASP, 10 runs (146 atoms): 768 to 1,544 s each on 16 vCPUs (AMD EPYC, Intel Xeon)."]}